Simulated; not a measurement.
{"fragment": "MoH2Cp2", "formula": "MoC10H12", "covered_by": "CO*, 18 in the cell, or 10.3 a nm²", "abbreviations": {"Cp": "cyclopentadienyl, C5H5"}, "face": "Mo(110)", "about": "Part of a network of reactions for the thermal atomic layer deposition of Mo on itself. The slab was cut from the crystal at rev-vdW-DF2's lattice (a = 3.149 Å), and is 6.7 Å thick, with its lowest 50% of atoms held. In rev-vdW-DF2's tests of this slab with Cl, CO and an adatom, a finer k-mesh than the energies' moved an energy of adsorption by up to 0.03 eV (1.5%), a wider cell (where the site was the same) by 0.02 eV (0.8%), and more held layers by 0.02 eV (0.9%), where the percentages are of those energies' mean size. ", "method": "Plane-wave PAW DFT in our DFT code. rev-vdW-DF2 made the structures and vibrations, from starts that learned potentials proposed, and r²SCAN+rVV10, optB88-vdW and RPBE are single points on those structures. optB88-vdW is close kin to rev-vdW-DF2, so their agreement shows little. RPBE has no dispersion, so it binds large fragments too weakly, to the slab and to each other. A star marks what is adsorbed. Energies are electronic, with no zero-point energy unless they say so. PET-MAD ran with D3 dispersion. The slab is Mo100, with its lowest 50 atoms held, in a cell of 1.75 nm² by 30 Å, with a dipole correction. Its k-mesh is 2×2 shifted for structures and 3×3 for energies, which are extrapolated from a Gaussian smearing of 0.2 eV. Each energy had a search for lower electronic states. rev-vdW-DF2's also tested for a magnet, and the other methods have spin only where it found one. In a bond or a structure the slab's atoms are marked (s) and the layer's (l), and z is from the slab's highest atom under the layer alone. Atoms count as bonded within 1.22 times the sum of their covalent radii plus 0.1 Å, and hollows of different stacking aren't told apart. Wavenumbers are with the slab held still, so by the reduced mass the stretch of a bond to one of its atoms is too low, by up to about half where that atom is much the lighter. The layer is held still too, so the stretch of a heavy atom's bond to one of its light atoms can be several times too low. The layer's copies are spectators, and whatever the equation names is added to them. Every structure has that same count, which stay whole on the slab but are arranged anew, and its energy is taken against the layer alone, as its own search arranged it, which needn't be the lowest way. What is added can squeeze the spectators into the rest of a small cell, which can cost more than on a wide face at this coverage. Only a metal atom that is added, bare or in a complex, may bond to spectators, and not if one of its ligands is their like. Any other bond to one counts as another species, and so as another step. Whether such a layer would form, or last at a process's temperature, isn't tested here.", "the_layer_alone_in_rev-vdW-DF2": {"copies_by_their_bonds": {"C to 1 Mo": 10, "C to 3 Mo": 4, "C to 2 Mo": 3, "C to 3 Mo; O to 1 Mo": 1}}, "known_errors": ["Against 9 binding energies of H, O and small molecules on Ru, Rh and Ir, derived from measurements, the mean absolute error was 0.33 eV (29% of the mean size) in rev-vdW-DF2, 0.49 (43%) in r²SCAN+rVV10, 0.33 (29%) in optB88-vdW and 0.29 (25%) in RPBE. In rev-vdW-DF2, all of them were too strong. RPBE's error is mostly that of NH₃ and two alkanes, which it binds too weakly or not at all. In rev-vdW-DF2, 7 differences between them of over 0.2 eV (0.61 on average) were 25% off, and 100% had the right sign. So rev-vdW-DF2 missed our pass mark (0.2 eV and 25%, with differences under 50% off and 85% right in sign). Trends between faces are barely tested. No measured case had a halogen, a precursor or a large ligand, or was on Mo or a compound.", "In all 26 whole reactions that were checked against tabulated enthalpies (of metal halides, carbonyls and RuO₄), all four methods put the way from the gaseous precursor to the film too far uphill, by a mean 1.6 to 1.9 eV a molecule (47% to 57% of the mean size). Their spread doesn't show this error, and how it's shared among the steps is unknown.", "That check is of clean faces. Among spectators only two values were checked, water's binding among O on Ru and CO's barrier to burning among O on Rh (with 0.44 of a layer, against the measured 0.5), and the mean absolute error was 0.18 eV (20% of the mean size) in rev-vdW-DF2, 0.33 (37%) in r²SCAN+rVV10, 0.18 (21%) in optB88-vdW and 0.27 (30%) in RPBE. These are too few for a pass.", "A lower arrangement may exist. A fragment that is no step's reactant has seldom had such a start.", "Of 161 random states and tops on covered faces, a search twice as long from another seed found one lower by over 0.1 eV for 29 (18%), by 1.12 eV at most, and only a higher one for 25. It found one for 1 of the 2 that had none.", "In 14 random cases with no spin in the narrower cells, VASP's r²SCAN+rVV10 gave the saddles' heights over their two ends within 0.008 eV of this program's on average (1.0% of their mean size), and 0.04 eV at worst."], "search": "The learned potential PET-MAD relaxed 56 starts, and then 32 changes to the lowest. The starts brought the free molecule down onto the layer or into a hole in it, or took its poses from the clean face, so a lower form may lie behind a barrier. One more had DFT's state on the clean face, held while the spectators settled. Some were set aside, as it broke up (1 start). Another learned potential relaxed the lowest again. DFT relaxed 6 of the proposed structures.", "reaction": "MoH2Cp2(g) → MoH2Cp2*", "its_energy_eV": {"covered": {"rev-vdW-DF2": -2.22, "r²SCAN+rVV10": -2.86, "optB88-vdW": -1.79, "RPBE": 2.36, "range": "5.22 eV, 226% of their mean size (1.07 eV without RPBE)", "signs": "differ, but only by RPBE's"}, "clean": {"rev-vdW-DF2": -4.62, "r²SCAN+rVV10": -5.03, "optB88-vdW": -4.42, "RPBE": -2.34}}, "rise_from_the_clean_face_eV": {"rev-vdW-DF2": 2.4, "r²SCAN+rVV10": 2.17, "optB88-vdW": 2.63, "RPBE": 4.7, "range": "2.53 eV, 85% of their mean size (0.46 eV without RPBE)", "signs": "agree"}, "in_rev-vdW-DF2": {"bonded": "Mo to 4 Mo; C to 1 Mo (×4); C to 2 Mo; H to 2 Mo (×2); Mo to a spectator's O; Mo to a spectator's C", "bonded_on_the_clean_face": "Mo to 4 Mo; C to 2 Mo (×4); C to 1 Mo; H to 1 Mo (×2)", "bonds_to_the_slab_Å": {"Mo1–Mo(s)": [2.75, 3.18, 3.23, 3.26], "C2–Mo(s)": [2.31], "C4–Mo(s)": [2.52], "C6–Mo(s)": [2.14], "C8–Mo(s)": [2.35, 2.45], "C10–Mo(s)": [2.37], "H22–Mo(s)": [1.95, 2.14], "H23–Mo(s)": [1.89, 2.14]}, "own_bonds_Å": {"C2–C4": 1.42, "Mo1–C6": 2.47, "C4–C6": 1.48, "Mo1–H7": 2.08, "C6–C8": 1.51, "C2–C10": 1.45, "C8–C10": 1.48, "Mo1–C12": 2.28, "Mo1–C14": 2.33, "C12–C14": 1.44, "Mo1–C16": 2.42, "C14–C16": 1.42, "Mo1–C18": 2.37, "C16–C18": 1.41, "Mo1–C20": 2.31, "C12–C20": 1.43, "C18–C20": 1.44, "Mo1–H22": 1.9, "Mo1–H23": 1.91}, "bader_charge_e": -0.31, "bader_charges_e": {"Mo1": 1.22, "C2": -0.18, "C4": -0.19, "C6": -0.36, "C8": -0.28, "C10": -0.24, "C12": -0.11, "C14": -0.11, "C16": -0.1, "C18": -0.1, "C20": -0.13}, "work_function_eV": {"the_layer_alone": 6.61, "with_it": 5.69}, "wavenumbers_cm-1": "93 105 127 137 146 167 174 214 235 237 277 306 329 346 380 507 537 540 571 576 707 740 754 784 805 813 819 825 831 846 855 866 911 923 934 938 947 958 974 993 1010 1018 1051 1054 1061 1074 1114 1116 1167 1214 1245 1264 1320 1337 1354 1355 1379 1411 1421 2681 3091 3101 3128 3139 3146 3149 3171 3174 3201", "to_the_nearest_spectators_Å": ["Mo1–O(l) 2.16", "Mo1–C(l) 2.69", "H3–O(l) 2.09", "H11–O(l) 2.10", "H3–O(l) 2.13"], "structure_Å": "Mo1 0.00 0.00 2.37; C2 4.07 -2.31 2.19; H3 5.01 -2.29 2.73; C4 3.17 -1.21 2.18; H5 3.44 -0.25 2.61; C6 1.77 -1.72 2.20; H7 1.20 -1.51 3.15; C8 1.89 -3.21 1.97; H9 1.17 -3.85 2.48; C10 3.32 -3.55 2.04; H11 3.66 -4.42 2.60; C12 -0.56 1.34 4.13; H13 -0.33 2.40 4.10; C14 0.29 0.31 4.66; H15 1.28 0.47 5.07; C16 -0.41 -0.92 4.57; H17 -0.05 -1.90 4.90; C18 -1.64 -0.69 3.93; H19 -2.39 -1.45 3.73; C20 -1.76 0.71 3.68; H21 -2.64 1.22 3.27; H22 -0.51 1.49 1.30; H23 -1.56 -0.64 1.46; Mo(s) -2.08 0.82 0.00; Mo(s) -1.15 -1.70 -0.06; Mo(s) 0.62 0.87 -0.17; Mo(s) 1.50 -1.71 0.08; Mo(s) 4.25 -1.73 -0.03; Mo(s) 2.47 -4.22 -0.06; O(l) 1.76 1.23 2.58; C(l) 2.07 1.38 1.37; O(l) 6.66 -3.57 2.77; O(l) 4.98 -6.04 2.80; O(l) 6.47 -0.75 2.90"}, "doubts": ["Some of these results are doubtful; see the notes after them."], "notes_on_the_results": {"doubts": ["MoH2Cp2* has a ring that lies on the surface, and holds its Mo by only one carbon, so it's well on the way to splitting.", "In rev-vdW-DF2 1 of 6 starts of MoH2Cp2* didn't stay as they were. The lowest of those became MoHCp2* + H*, 1.63 eV above the given state, which may be short-lived.", "MoH2Cp2* on the clean face has a ring that lies on the slab, and holds its Mo by only one carbon, so it's well on the way to splitting.", "In rev-vdW-DF2 2 of 5 starts of MoH2Cp2* on the clean face didn't stay as they were. The lowest of those became MoH2(cyclo[CCHCHCHCH])(Cp)* + H*, 0.69 eV below the given state, which may be short-lived.", "On PET-MAD 19 of 64 starts of MoH2Cp2* on the clean face broke up, so it may split as it lands. Its state is only the lowest that stayed whole."]}, "run_times": ["a search for a fragment's layers with the learned potential PET-MAD (166 atoms): 9,360 s on 16 vCPUs (AMD EPYC).", "anneals by molecular dynamics, and relaxations with a learned potential, and not DFT (136 atoms): 64 s on one shared H100.", "relaxations with a learned potential, and not DFT, 2 runs (136 to 159 atoms): 2 to 3 s each on one shared H100.", "rev-vdW-DF2 relaxation of a slab in our DFT code, 10 runs (136 to 159 atoms): 453 to 3,845 s each on 16 vCPUs (AMD EPYC, Intel Xeon).", "rev-vdW-DF2 single point on a slab in our DFT code, with a search for lower electronic states, 3 runs (136 atoms): 81 to 1,558 s each on 16 vCPUs (AMD EPYC, Intel Xeon).", "a search for a fragment's poses with the learned potential PET-MAD (123 atoms): 732 s on 16 vCPUs (AMD EPYC).", "a search for a fragment's poses among spectators with the learned potential PET-MAD (159 atoms): 1,903 s on 16 vCPUs (AMD EPYC).", "a search for spectators' places around a held fragment with the learned potential PET-MAD (159 atoms): 493 s on 16 vCPUs (Intel Xeon).", "a run of our DFT code that needed more memory, 4 runs (136 to 159 atoms): 226 to 554 s each on 16 vCPUs (AMD EPYC, Intel Xeon).", "rev-vdW-DF2 single point on a slab in our DFT code, with a search for lower electronic states, 4 runs (136 to 159 atoms): 413 to 859 s each on 32 vCPUs (AMD EPYC, Intel Xeon).", "r²SCAN+rVV10 single point on a slab in our DFT code, with a search for lower electronic states, 4 runs (136 to 159 atoms): 396 to 1,244 s each on 16 vCPUs (AMD EPYC, Intel Xeon).", "optB88-vdW single point on a slab in our DFT code, with a search for lower electronic states, 4 runs (136 to 159 atoms): 157 to 265 s each on 16 vCPUs (AMD EPYC, Intel Xeon).", "RPBE single point on a slab in our DFT code, with a search for lower electronic states, 4 runs (136 to 159 atoms): 121 to 311 s each on 16 vCPUs (AMD EPYC, Intel Xeon).", "rev-vdW-DF2 force constants of an adsorbate by finite differences in our DFT code, 4 runs (159 atoms): 1,791 to 3,551 s each on 16 vCPUs (AMD EPYC, Intel Xeon).", "rev-vdW-DF2 relaxation with a molecule's height held in our DFT code, with the learned potential PET-MAD choosing the steps, 2 runs (159 atoms): 944 to 1,301 s each on 16 vCPUs (AMD EPYC, Intel Xeon)."]}